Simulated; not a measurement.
{"formula": "V0.5Cr0.5Si2", "space_group": "P6_222", "property": "random alloy", "of": {"alloy": "V1-xCrxSi2", "x": 0.5}, "method": {"name": "r²SCAN on a special quasirandom cell of 54 atoms, at 0 K and without the entropy of mixing", "program": "The DFT code, and icet 4.0 for the arrangement", "known_error": "We have no test on such alloys, and in our tests on eight alloys of two metals, the mixing energy missed the measured or fitted one by 17 meV per atom on average, and by 48 in Cu–Au."}, "notes": ["In our tests on metals, r²SCAN made strong magnets' moments 14% too large on average, and gave moments to many that have no magnetic order, which can also shift a mixing energy.", "The distances are means over each shared site's 10 nearest atoms.", "r²SCAN puts the magnetic metals Cr, Fe and Co too low in energy beside many of their compounds, so one that has been made can seem unstable, most of all where that element is among its competing phases. In our tests, the formation energies of CoSb, Co₂P, Zr₂Co, HfCo₂, FeGe, FeSi and Cr₃Si lay about 0.1 to 0.2 eV per atom above measured ones, but those of Pt's alloys with Cr or Fe (CrPt₃, FePt, FePt₃ and Fe₃Pt) lay about as far below."], "values": {"mixing_energy_meV_per_atom": 11.6, "interaction_parameter_eV_per_shared_site": 0.14, "formation_energy_eV_per_atom": -0.344, "net_spin_moment_μB_per_atom": 0.08, "mean_sizes_of_spin_moments_in_atomic_spheres_μB": {"Cr": 0.27, "V": 0.22}, "density_g_per_cm3": 4.94, "volume_Å3_per_atom": 12.05, "volume_above_vegards_law_percent": 0.2, "mean_nearest_neighbour_distances_Å": {"V–Si": 2.54, "Cr–Si": 2.53}}, "structure": {"cell": {"a": 4.458, "c": 6.302}, "sites": [[{"V": 0.5, "Cr": 0.5}, "3c", 0.5, 0, 0], ["Si", "6i", 0.1642, 0.3284, 0]], "relaxed_in": "r²SCAN", "starting_structure": "one between the relaxed VSi2 and CrSi2, both begun in the structure of VSi2, which is a calculated one from the Materials Project"}, "ground_state": {"method": "r²SCAN", "program": "dft", "energy_above_hull_meV_per_atom": 22}, "notes_on_the_results": {"notes": ["The cell has no gap in r²SCAN, so HSE06 wasn't run.", "Among measured and predicted phases the hull is of CrSi2 (I4/mmm) and VSi2 (P6_222), and lies 10 meV per atom below the end members in this structure, from which the mixing energy is taken.", "The mixing energy takes the end members on the cell's own k-points, and would be 11.7 meV per atom with them on their usual meshes. In our tests on small cells of metals, the k-points left errors of up to 4 meV per atom in the mixing energy.", "The cell's spins were started in the ferromagnetic order that was found for VSi2. No other start was tried, so a lower state may exist, and a real alloy's spins may be disordered. The mixing energy is taken from each end member's own lowest state, which for CrSi2 has no moments.", "The structure is the supercell's average, in VSi2's symmetry, and the atoms lie up to 0.03 Å from its sites. A learned potential took the relaxation's first steps, and DFT finished it.", "The formation energy is relative to antiferromagnetic bcc Cr, bcc V and diamond Si.", "The CrSi₂ on the hull lies 21 meV per atom below a measured form, which is in space group P6_422 (COD 1532201).", "Another structure of this formula, one from the Materials Project in space group P2, lies 1 meV per atom above the crystal, which counts as a tie, and has nearly the same volume."]}, "run_times": {"this_property": ["r²SCAN single point, 9 runs: from 8 s (9 atoms, 384 k-points, light settings) to 24 s (9 atoms, 968 k-points, spin-polarised) on 4 vCPUs (AMD EPYC), summing to 2.4 min.", "r²SCAN single point, 3 runs (18 atoms, 192 k-points, spin-polarised, light settings): 12 to 14 s each on 16 vCPUs (AMD EPYC), summing to 40 s.", "r²SCAN relaxation (9 atoms, 384 k-points, 5 steps): 14 s on 4 vCPUs (AMD EPYC).", "r²SCAN relaxation (9 atoms, 968 k-points, 4 steps): 7 s on 16 vCPUs (AMD EPYC).", "r²SCAN single point with band energies (9 atoms, 968 k-points, bands at 182 k-points, spin-polarised): 20 s on 16 vCPUs (Intel Xeon).", "The learned potential PET-OMat, first guess at the structure, which DFT may not use (9 atoms): 9 s on 4 vCPUs (AMD EPYC).", "r²SCAN single point, 3 runs (9 atoms): from 9 s (108 k-points, spin-polarised) to 11 s (600 k-points) on 4 vCPUs (AMD EPYC), summing to 30 s.", "r²SCAN single point, 3 runs: from 25 s (9 atoms, 1,008 k-points) to 6.1 min (54 atoms, 168 k-points, spin-polarised) on 16 vCPUs (AMD EPYC), summing to 7.2 min.", "r²SCAN relaxation (9 atoms, 245 k-points, 5 steps): 10 s on 4 vCPUs (AMD EPYC).", "r²SCAN relaxation (54 atoms, 75 k-points, spin-polarised, 5 steps): 5.3 min on 16 vCPUs (AMD EPYC).", "r²SCAN single point with band energies, 3 runs (9 atoms, 245 k-points): from 7 s (bands at 9 k-points) to 12 s (bands at 111 k-points) on 4 vCPUs (AMD EPYC), summing to 27 s.", "The learned potential PET-OMat, relaxations of the shaken end members, with the choice of their supercell (54 atoms): 22 s on 4 vCPUs (AMD EPYC).", "icet and the learned potential PET-OMat, search for a special quasirandom structure, and its relaxation to start DFT from (54 atoms): 17 s on 4 vCPUs (AMD EPYC).", "Together these used 3.9 vCPU-hours.", "Its runs, timed or not, include those on its pure end members."]}}